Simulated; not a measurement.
{"formula": "Li3Pu2TiS6", "space_group": "C2/m", "property": "effective masses", "method": {"name": "r²SCAN without spin–orbit coupling or phonons, as the bare bands' conductivity masses, averaged over each edge's carriers at 300 K", "program": "The DFT code and BoltzTraP2 26.3.1"}, "notes": ["A carrier's mass is the harmonic mean over directions.", "The distance to the next band is the least at one k-point, among the states within 0.1 eV of the edge.", "The masses are averaged over magnetic domains.", "A density-of-states mass is that of one band with both spins which would hold as many carriers.", "The moments are held in their order, which a real crystal may have lost at 300 K. Another order, even of nearly the same energy, can halve or double a heavy mass.", "In reality an actinide's 5f bands are much changed by spin–orbit coupling and by correlation, which are left out, so the figures for any edge that is made of them are only a rough guide.", "Coordinates of k are in the reciprocal axes of the conventional cell.", "The remaining notes are on the crystal's structure and ground state.", "A partly filled 5f shell has several states in r²SCAN, and a calculation can end in one that is up to 0.1 eV per atom above the lowest, with another gap and another ranking of the magnetic orders.", "r²SCAN puts the filled 5f levels of plutonium too high and the empty ones too low, so the real gap may be much wider than r²SCAN's.", "r²SCAN can choose the wrong magnetic order, or give one to a crystal that really has none."], "caution": "Some of these results are doubtful; see the notes after them.", "structure": {"cell": {"a": 6.654, "b": 11.736, "c": 6.498, "beta": 109.24}, "sites": [["Li", "2a", 0, 0, 0], ["Li", "4g", 0, 0.3534, 0], ["Pu", "4h", 0, 0.1674, 0.5], ["Ti", "2d", 0, 0.5, 0.5], ["S", "4i", 0.2646, 0, 0.7423], ["S", "8j", 0.2301, 0.3475, 0.7454]], "relaxed_in": "r²SCAN", "starting_structure": "a calculated one from the Alexandria database"}, "values": {"electron_mass_mₑ": 0.82, "electron_masses_by_direction_mₑ": {"along b": 0.55, "at 5° from the normal to the bc plane": 0.74, "at 5° from c": 1.9}, "electron_density_of_states_mass_mₑ": 0.86, "effective_density_of_conduction_states_at_300_K_per_cm3": 2e+19, "conduction_bottom_at": "zone-boundary point k = (0, 1, 0)", "distance_to_the_next_conduction_band_of_its_spin_eV": 0.17, "distance_to_the_conduction_bottom_of_the_other_spin_eV": 0.55, "hole_mass_mₑ": 4.4, "hole_masses_by_direction_mₑ": {"along b": 2.7, "at 3° from a": 3.7, "at 3° from the normal to the ab plane": 30}, "hole_density_of_states_mass_mₑ": 3.8, "effective_density_of_valence_states_at_300_K_per_cm3": 1.9e+20, "valence_top_at": "Γ", "distance_to_the_next_valence_band_of_its_spin_eV": 0.01, "distance_to_the_valence_top_of_the_other_spin_eV": 1.87}, "ground_state": {"method": "r²SCAN", "program": "dft", "energy_above_hull_meV_per_atom": 38, "magnetic_order": "ferromagnetic", "kind_of_order_is_decided_in_this_method": false}, "notes_on_the_results": {"notes": ["The gap of these bands, 0.16 eV, is well under HSE06's, 1.37, so their edges may be other states than the real ones, or have other shapes.", "The real crystal may be a metal, without these band edges.", "The remaining notes are on the crystal's structure and ground state.", "The ground state's moments on plutonium are the spins alone, without the orbital moments that spin–orbit coupling brings. The real moments on plutonium, and their order, may be quite different, or they may vanish.", "The magnetic order is undecided, since an order that lay near or below parallel spins in rougher runs has no final run on this structure.", "A distortion to a lower symmetry strains the crystal by up to 1.2% and shifts atoms by up to 0.07 Å, which is averaged out in the structure that is given.", "A further run with spin–orbit coupling ended with markedly other moments than the ground state's, which may or may not be the coupling's doing."], "on_the_method": {"known_error": "We have no test on magnets or on bands as narrow as its holes', whose masses depend strongly on the functional, and whose real carriers often hop as small polarons."}}, "run_times": {"this_property": ["r²SCAN single point with band energies, 5 runs (12 atoms, 180 k-points, spin-polarised): from 56 s (bands at 274 k-points) to 2.7 min (bands at 320 k-points) on 16 vCPUs, summing to 11 min.", "BoltzTraP2, band interpolation and Boltzmann transport (12 atoms, 8 bands, 658 irreducible k-points): 12 s on 4 vCPUs (AMD EPYC).", "Together these used 3.0 vCPU-hours."]}}